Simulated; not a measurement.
{"formula": "CuNi2F6", "space_group": "P4_2/mnm", "property": "relaxed structure and formation energy", "method": {"name": "r²SCAN+U (U = 2.4 eV on Ni)", "program": "dft", "known_error": "On oxides and halides with a U in our tests, it missed measured formation enthalpies by 0.03 eV per atom and volumes by 1% on average. Its competing phases and elements may have used any of our builds. Put on one zero, their energies agreed within 0.13 meV per atom in nine of ten, but about one magnetic run in fifty ended in another state."}, "notes": ["A learned potential took the relaxation's first steps, and DFT finished it. No distortion of lower symmetry was looked for, except any that an order of spins or orbitals brings, so the crystal may be unstable against one.", "The hull is built from a list of measured and predicted phases of these elements, in the same method. Most of those were relaxed by a learned potential and then loosely by DFT, which in a few left the potential's cell as it was.", "The energies of the metals with a U, and of O₂, F₂ and Cl₂, each have a shift that is fitted to measured formation enthalpies.", "In our tests on fluorides of Cr and Co, the method favoured the metal's higher valence by about 0.2 eV per metal atom, which bears on the energy above the hull.", "A label such as F1 counts that element's sites, in the structure's order.", "The formation energy is relative to fcc Cu, Ni's fitted energy and F₂'s fitted energy.", "Our list of phases has no other structure of this formula, so none was compared.", "r²SCAN+U can choose the wrong magnetic order, or give one to a crystal that really has none."], "caution": "Some of these results are doubtful; see the notes after them.", "values": {"formation_energy_eV_per_atom": -2.135, "energy_above_hull_meV_per_atom": 20, "band_gap_eV": 0.88, "gap_is_direct": false, "least_direct_gap_eV": 0.92, "density_g_per_cm3": 4.9, "volume_Å3_per_atom": 11.11, "magnetic_order": "antiferromagnetic", "kind_of_order_is_decided_in_this_method": true, "net_moment_μB_per_formula_unit": 0.0, "dimensions_of_bonding": 3, "is_polar": false, "nearest_neighbours_Å": {"Cu–F": 1.93, "Ni–F": 1.96}, "neighbours": {"Cu": "6 F (2 at 1.93 and 4 at 2.07 Å) [CuF₆ octahedron, angles 77 to 103°]", "Ni": "6 F (2 at 1.96, 2 at 2.00 and 2 at 2.06 Å) [NiF₆ octahedron, angles 80 to 100°]", "F1": "1 Cu at 1.93 Å and 2 Ni at 2.06 Å", "F2": "2 Ni at 1.96 and 2.00 Å and 1 Cu at 2.07 Å"}, "shortest_distances_of_other_pairs_Å": {"Cu–Ni": 3.14, "Ni–Ni": 3.15}, "lowest_mixture_of_other_formulas": [{"formula": "NiF2", "space_group": "P4_2/mnm", "share_of_atoms": 0.667, "formation_energy_eV_per_atom": -2.309, "structure_is_from": "the Materials Project"}, {"formula": "CuF2", "space_group": "P2_1/c", "share_of_atoms": 0.333, "formation_energy_eV_per_atom": -1.847, "structure_is_from": "the Materials Project"}], "energy_above_that_mixture_meV_per_atom": 20}, "structure": {"cell": {"a": 4.604, "c": 9.433}, "sites": [["Cu", "2a", 0, 0, 0], ["Ni", "4e", 0, 0, 0.3328], ["F", "4f", 0.2962, 0.2962, 0], ["F", "8j", 0.3015, 0.3015, 0.3292]], "relaxed_in": "r²SCAN+U (U = 2.4 eV on Ni)", "before_relaxation": {"source": "a calculated one from the Alexandria database", "space_group": "P4_2/mnm", "cell": {"a": 4.695, "c": 9.437}, "sites": [["Cu", "2a", 0, 0, 0], ["Ni", "4e", 0, 0, 0.333], ["F", "4f", 0.304, 0.304, 0], ["F", "8j", 0.303, 0.303, 0.3313]]}}, "notes_on_the_results": {"notes": ["In a separate calculation of its elastic constants at 0 K, a strain lowered the structure's energy, so it came out mechanically unstable. These values are for it undistorted.", "Through its 6 F, Cu shares edges with 2 Ni, and corners with 8 Ni. Through its 6 F, Ni shares edges with 1 Cu and 1 Ni, and corners with 4 Cu and 4 Ni (Ni–F–Ni 131°).", "The relaxed crystal is itself among the listed phases, one from Alexandria.", "Occupations of the d shells' natural orbitals, out of 1 for each spin, with U = 2.4 eV on Ni: Ni, majority 1.00 × 4, 0.99 and minority 1.00 × 3, 0.11, 0.09.", "The band gap is indirect, from X to M. The least direct gap lies at M.", "The crystal has moments on Cu, which has no U, and in our tests on such compounds the gap in r²SCAN+U was typically a third of HSE06's."]}, "run_times": {"relaxation_and_ground_state": ["The learned potential PET-OMat, first guess at the structure, which DFT may not use (18 atoms): 6 s on 4 vCPUs (Intel Xeon).", "r²SCAN+U single point, 19 runs (18 atoms): from 14 s (100 k-points, light settings) to 46 s (100 k-points, spin-polarised, light settings) on 4 vCPUs (AMD EPYC), summing to 9.0 min.", "r²SCAN+U single point, 9 runs (spin-polarised): from 15 s (18 atoms, 256 k-points) to 30 s (36 atoms, 64 k-points, light settings) on 16 vCPUs (AMD EPYC), summing to 3.3 min.", "r²SCAN+U relaxation, 2 runs (18 atoms, spin-polarised): 18 s (100 k-points, 6 steps) and 26 s (192 k-points, 5 steps) on 16 vCPUs (AMD EPYC).", "r²SCAN+U single point with band energies, 2 runs (18 atoms, 192 k-points, spin-polarised): 14 s (bands at 10 k-points) and 23 s (bands at 103 k-points) on 16 vCPUs (AMD EPYC).", "Together these used 1.9 vCPU-hours."]}}